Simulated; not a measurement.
{"step": "Al(Me-amd)(CH3)2* → Al(Me-amd)(CH3)* + CH3*", "abbreviations": {"Me-amd": "N,N'-dimethylacetamidinate, C4H9N2"}, "face": "RuAl(110)", "about": "Part of a network of reactions for the thermal atomic layer deposition of RuAl on itself. The slab was cut from the crystal at rev-vdW-DF2's lattice (a = 2.993 Å), and is 6.3 Å thick, with its lowest 50% of atoms held and Al and Ru outermost. In rev-vdW-DF2 its surface energy is 42% above that of the lowest face that was tried, (100), at chemical potentials midway between those of the film's equilibria with its two neighbouring solids. In rev-vdW-DF2's tests of this slab with Cl, CO and an adatom, a finer k-mesh than the energies' moved an energy of adsorption by up to 0.007 eV (0.4%), a wider cell (where the site was the same) by 0.01 eV (0.6%), and more held layers by 0.05 eV (2.7%), where the percentages are of those energies' mean size. The clean slab has no moment in rev-vdW-DF2, but r²SCAN+rVV10 has a magnetic state that is 1 meV an atom lower, which isn't used.", "method": "Plane-wave PAW DFT in our DFT code. rev-vdW-DF2 made the structures and vibrations, from starts that learned potentials proposed, and r²SCAN+rVV10, optB88-vdW and RPBE are single points on those structures. optB88-vdW is close kin to rev-vdW-DF2, so their agreement shows little, and RPBE has no dispersion, so it binds large fragments too weakly. A star marks what is adsorbed. Each fragment is alone in its cell on a clean face, where a film that grows is crowded and rough. Energies are electronic, with no zero-point energy unless they say so. The slab is Al32Ru32, with its lowest 32 atoms held, in a cell of 1.01 nm² by 25 Å, with a dipole correction. Its k-mesh is 2×2 shifted for structures and 3×3 for energies, which are extrapolated from a Gaussian smearing of 0.2 eV. Each energy had a search for lower electronic states. rev-vdW-DF2's also tested for a magnet, and the other methods have spin only where it found one. Wavenumbers are with the slab held still, so by the reduced mass the stretch of a bond to one of its atoms is too low, by up to about half where that atom is much the lighter. Reactants and products are each at their lowest found, and apart, from runs that aren't among those timed here. Free molecules and solids were relaxed in rev-vdW-DF2 too, in cells and meshes of their own, and each method has one cutoff for them and the slab. Atoms count as bonded within 1.22 times the sum of their covalent radii plus 0.1 Å, and hollows of different stacking aren't told apart.", "search": "The learned potential PET-MAD began 18 scans and 40 guesses with the bonds half made, and refined the lowest, which it also tried at 24 other places. Another learned potential climbed from 32 copies of the lowest tops. DFT tried 4 of the lowest paths, and a lower one may exist. Moves between sites and conformers are taken to be faster than the step. One calculator jumped between all these structures, which is the likely cause of any warning on its trajectory's energy.", "known_errors": ["Against 15 barriers of small molecules on Ru, Rh, Ir and NiAl, derived from measurements (three are those of functionals that match molecular beams, one of them RPBE), the mean absolute error was 0.41 eV (46% of the mean size) in rev-vdW-DF2, 0.50 (55%) in r²SCAN+rVV10, 0.35 (39%) in optB88-vdW and 0.16 (18%) in RPBE. On average rev-vdW-DF2 put the 7 from the gas 0.56 eV (77%) too low, the 5 splittings on the surface 0.29 eV (31%) too low and the 3 recombinations 0.28 eV (22%) too high. In rev-vdW-DF2, 29 differences between them of over 0.2 eV (0.87 on average) were 58% off, and 86% had the right sign. So rev-vdW-DF2 missed our pass mark (0.2 eV and 25%, with differences under 50% off and 85% right in sign). RPBE met it. Trends between faces are barely tested. No measured case had a halogen, a precursor or a large ligand, or was on Mo or a silicide.", "In all 26 whole reactions that were checked against tabulated enthalpies (of metal halides, carbonyls and RuO₄), all four methods put the way from the gaseous precursor to the film too far uphill, by a mean 1.6 to 1.9 eV a molecule (47% to 57% of the mean size). Their spread doesn't show this error, and how it's shared among the steps is unknown.", "A random 162 steps were searched again on PET-MAD alone, about three times as hard and from another seed. In rev-vdW-DF2 its top was over 0.1 eV lower (about 14% of a typical barrier) in 24, and that much higher in 11. Only 10 of the lower ones were converged saddles that lead to the products, and those were at most 0.5 eV lower.", "As a test of the program alone, VASP made r²SCAN+rVV10 single points on the same structures for 1099 steps of smaller fragments without spin. Its barriers differed from our DFT code's by a mean 0.004 eV (0.6% of their mean size), and by at most 0.03."], "outcome": "The top is a saddle that was converged on DFT's forces, with a negative curvature along its mode. DFT relaxations from its two sides gave the structures before and after it. Those could stop at 0.05 eV/Å, so either may be a shelf and no true minimum.", "top_above_the_reactants_eV": {"rev-vdW-DF2": 0.17, "r²SCAN+rVV10": 0.29, "optB88-vdW": 0.19, "RPBE": 0.21, "range": "0.12 eV, 56% of their mean size (0.12 eV without RPBE)"}, "top_above_the_free_molecule_eV": {"rev-vdW-DF2": -1.92, "r²SCAN+rVV10": -2.18, "optB88-vdW": -1.86, "RPBE": 0.25, "range": "2.43 eV, 157% of their mean size (0.32 eV without RPBE)", "signs": "differ, but only by RPBE's"}, "reaction_energy_eV": {"rev-vdW-DF2": -0.29, "r²SCAN+rVV10": -0.24, "optB88-vdW": -0.23, "RPBE": -0.51, "range": "0.28 eV, 88% of their mean size (0.06 eV without RPBE)", "signs": "agree"}, "rates": {"about": "By transition-state theory, at kT/h over the highest in free energy of the top and the two sides, with no tunnelling, diffusion or count of equivalent paths. Where two fragments meet, a constant is per site, and is to be multiplied by both coverages. The adsorbate's atoms vibrate harmonically on a rigid slab, with imaginary modes and those under 50 cm⁻¹ raised to that, which understates the entropy of what is loosely bound.", "°C": [200, 300, 400], "forward": {"rev-vdW-DF2_zero_point_change_to_the_top_eV": -0.04, "rev-vdW-DF2_prefactor_over_the_top_at_300_°C_per_s": "6.2e+12", "log10_rate_constant_per_s": {"rev-vdW-DF2": [11.4, 11.6, 11.8], "r²SCAN+rVV10": [10.1, 10.6, 10.9], "optB88-vdW": [11.1, 11.4, 11.6], "RPBE": [11.0, 11.3, 11.5], "range": [1.3, 1.0, 0.9], "range_without_RPBE": [1.3, 1.0, 0.9]}}, "backward": {"rev-vdW-DF2_zero_point_change_to_the_top_eV": 0.04, "rev-vdW-DF2_prefactor_over_the_top_at_300_°C_per_s": "1.6e+11", "log10_rate_constant_per_s": {"rev-vdW-DF2": [5.9, 6.8, 7.5], "r²SCAN+rVV10": [5.2, 6.2, 6.9], "optB88-vdW": [6.3, 7.1, 7.7], "RPBE": [3.2, 4.6, 5.5], "range": [3.1, 2.5, 2.2], "range_without_RPBE": [1.1, 0.9, 0.8]}}, "from_the_gas": {"about": "Of an ideal gas that is trapped at every collision, and then either leaves or takes this step, on 15 sites a nm².", "collisions_per_site_and_s_at_10_Pa": [6800.0, 6200.0, 5700.0], "log10_chance_per_collision": {"rev-vdW-DF2": [0.0, 0.0, 0.0], "r²SCAN+rVV10": [0.0, 0.0, 0.0], "optB88-vdW": [0.0, 0.0, 0.0], "RPBE": [-11.2, -10.7, -10.3], "range": [11.2, 10.7, 10.3], "range_without_RPBE": [0.0, 0.0, 0.0]}}}, "in_rev-vdW-DF2": {"apart": {"Al(Me-amd)(CH3)2*": "Al to 1 Al and 2 Ru; C to 1 Ru; N to 1 Al; N to 1 Ru", "Al(Me-amd)(CH3)*": "Al to 2 Al and 2 Ru; N to 1 Ru", "CH3*": "C to 1 Al and 2 Ru"}, "along_the_path": {"before": {"eV_against_the_top_on_the_structures_mesh": -0.04, "parting_Al1–C2_Å": 2.19, "bonded": "Al to 2 Al and 2 Ru; C to 1 Ru; N to 1 Al; N to 1 Ru"}, "top": {"eV_against_the_top_on_the_structures_mesh": 0.0, "parting_Al1–C2_Å": 2.44, "bonded": "Al to 2 Al and 2 Ru; C to 1 Ru; N to 1 Al; N to 1 Ru"}, "after": {"eV_against_the_top_on_the_structures_mesh": -0.17, "parting_Al1–C2_Å": 3.06, "bonded": "Al to 2 Al and 2 Ru; C to 2 Ru; H to 1 Ru; N to 1 Al; N to 1 Ru"}}, "at_the_top": {"bonds_to_the_slab_Å": {"Al1–Ru(s)": [2.49, 2.58], "Al1–Al(s)": [2.7, 3.08], "C2–Ru(s)": [2.24], "N14–Al(s)": [2.11], "N20–Ru(s)": [2.17]}, "own_bonds_Å": {"Al1–C2": 2.44, "Al1–C6": 1.98, "Al1–N14": 2.04, "C10–N14": 1.49, "N14–C15": 1.41, "C15–C16": 1.51, "C15–N20": 1.3, "N20–C21": 1.47}, "bader_charge_e": 0.04, "bader_charges_e": {"Al1": 2.06, "C2": -0.37, "C6": -0.69, "C10": 0.28, "N14": -1.43, "C15": 0.95, "C16": 0.01, "N20": -1.11, "C21": 0.3}, "work_function_eV": {"clean": 4.91, "with_it": 3.7}, "d_band_centre_of_the_bonded_atoms_when_clean_eV": -0.83, "largest_move_of_a_slab_atom_Å": 0.19, "wavenumbers_cm-1": "94i 53 59 93 102 108 132 144 150 162 180 191 205 220 240 243 277 297 312 341 378 387 408 549 570 605 608 627 652 652 692 788 934 979 1007 1048 1059 1074 1087 1108 1164 1204 1234 1346 1356 1370 1378 1386 1392 1395 1401 1405 1426 1428 1436 1440 1545 2695 2789 2827 2872 2915 2929 2942 2948 2981 2986 2996 2999 3013 3016 3060", "structure_Å": "Al1 0.00 0.00 2.02; C2 -1.76 -1.68 2.21; H3 -1.03 -1.85 3.02; H4 -2.52 -1.00 2.62; H5 -2.26 -2.68 2.14; C6 -0.50 0.97 3.67; H7 0.23 1.78 3.89; H8 -0.58 0.33 4.56; H9 -1.48 1.46 3.52; C10 1.45 -2.59 2.82; H11 1.42 -2.58 3.92; H12 0.52 -3.03 2.45; H13 2.29 -3.23 2.50; N14 1.62 -1.22 2.25; C15 2.77 -0.66 2.85; C16 2.67 -0.27 4.31; H17 3.48 -0.70 4.91; H18 1.71 -0.60 4.72; H19 2.72 0.82 4.41; N20 3.85 -0.51 2.15; C21 5.01 0.09 2.84; H22 4.73 0.77 3.65; H23 5.65 -0.72 3.23; H24 5.61 0.66 2.10; Al(s) -1.88 1.33 -0.02; Al(s) 1.57 -1.14 0.14; Ru(s) -1.14 -1.15 0.12; Ru(s) 0.71 1.38 -0.04; Ru(s) 4.17 -1.09 0.08"}}, "notes": ["No barrier was sought between the gas and its adsorbed state."], "run_times": ["a search for a fragment's poses with the learned potential PET-MAD (88 atoms): 771 s on 16 vCPUs (AMD EPYC).", "a search for a step's saddles with the learned potential PET-MAD (88 atoms): 877 s on 16 vCPUs (Intel Xeon).", "rev-vdW-DF2 search for a saddle and its ends in our DFT code, with the learned potential PET-MAD choosing the steps, 2 runs (88 atoms): 293 to 629 s each on 16 vCPUs (AMD EPYC).", "rev-vdW-DF2 relaxation of a slab in our DFT code (64 atoms): 22 s on 16 vCPUs (AMD EPYC).", "rev-vdW-DF2 single point on a slab in our DFT code, with a search for lower electronic states, 3 runs (64 to 88 atoms): 15 to 615 s each on 16 vCPUs (AMD EPYC, Intel Xeon).", "r²SCAN+rVV10 single point on a slab in our DFT code, with a search for lower electronic states, 2 runs (64 to 88 atoms): 110 to 202 s each on 16 vCPUs (AMD EPYC, Intel Xeon).", "optB88-vdW single point on a slab in our DFT code, with a search for lower electronic states, 2 runs (64 to 88 atoms): 29 to 83 s each on 16 vCPUs (AMD EPYC, Intel Xeon).", "RPBE single point on a slab in our DFT code, with a search for lower electronic states, 2 runs (64 to 88 atoms): 24 to 27 s each on 16 vCPUs (AMD EPYC).", "searches for saddles and their ends with a learned potential, and not DFT (88 atoms): 16 s on one shared H100.", "rev-vdW-DF2 force constants of an adsorbate by finite differences in our DFT code, 4 runs (88 atoms): 424 to 846 s each on 16 vCPUs (AMD EPYC, Intel Xeon)."]}